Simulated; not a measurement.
{"formula": "Hf3Zr3FeTe2", "space_group": "P-62m", "property": "magnetic ground state among collinear orders", "method": {"name": "r²SCAN", "program": "dft", "known_error": "On metals of V to Ni other than oxides and halides in our tests, it told rightly whether a magnet has a net moment or is an antiferromagnet in 82 of 96, made strong magnets' net moments 14% too large on average, and gave moments to 13 of 22 that have no magnetic order. Its competing phases and elements may have used any of our builds. Put on one zero, their energies agreed within 0.13 meV per atom in nine of ten, but about one magnetic run in fifty ended in another state."}, "notes": ["The moments are spins alone, and a site's is that within a sphere whose radius is about 0.4 of its atom's shortest bond.", "The values with spin–orbit coupling rest on a further run, with no atom moved and the spins started along c. All the others leave it out.", "Moments that are too large can reverse the polarisation's sign, as they do in iron.", "In our tests r²SCAN made most magnetic metals' net moments too large, a few by over half. A weak moment can be several times too large, and even a large one may not be real."], "caution": "Some of these results are doubtful; see the notes after them.", "structure": {"cell": {"a": 7.713, "c": 3.654}, "sites": [["Hf", "3f", 0.2366, 0, 0], ["Zr", "3g", 0.5938, 0, 0.5], ["Fe", "1b", 0, 0, 0.5], ["Te", "2c", "1/3", "2/3", 0]], "relaxed_in": "r²SCAN", "starting_structure": "a calculated one from the Open Quantum Materials Database"}, "values": {"magnetic_order": "ferromagnetic", "kind_of_order_is_decided_in_this_method": false, "net_moment_μB_per_formula_unit": 1.45, "magnetisation_T": 0.09, "site_moments_μB": {"Hf": [-0.05, -0.09], "Zr": 0.05, "Fe": 1.6}, "spin_polarisation_at_fermi_level_percent": -7, "with_spin_orbit": {"sizes_of_spin_moments_μB": {"Fe": 1.61}, "net_spin_moment_μB_per_formula_unit": 1.69}, "without_it_on_the_same_k_points": {"sizes_of_spin_moments_μB": {"Fe": 1.61}, "net_spin_moment_μB_per_formula_unit": 1.69}, "list_of_orders_from_another_structure_or_filling": [{"order": "spins opposed in none of the Fe–Fe pairs at 3.62 Å and 1/3 at 7.74 Å", "energy_meV_per_magnetic_atom": -9.0}, {"order": "spins opposed in half of the Fe–Fe pairs at 3.62 Å and none at 7.74 Å", "energy_meV_per_magnetic_atom": -0.4}, {"order": "parallel spins", "energy_meV_per_magnetic_atom": 0}, {"order": "spins opposed in none of the Fe–Fe pairs at 3.62 Å and 2/3 at 7.74 Å", "energy_meV_per_magnetic_atom": 0.2}, {"order": "spins opposed in all of the Fe–Fe pairs at 3.62 Å and none at 7.74 Å", "energy_meV_per_magnetic_atom": 43}]}, "ground_state": {"method": "r²SCAN", "program": "dft", "energy_above_hull_meV_per_atom": 5}, "notes_on_the_results": {"notes": ["By their coarse meshes of k-points, the list's energies can be several meV off.", "The runs in the list of orders had another structure, spin state or filling of the orbitals than the ground state, so their energies don't measure the coupling of its spins.", "The polarisation is averaged over about 0.1 eV, and is negative since it favours the minority spin.", "The magnetic order is undecided, since an order that lay near or below parallel spins in rougher runs has no final run on this structure. The values are for the lowest that has one.", "This is the lowest state found from 13 collinear starts. The list's distances and energies, per Fe, are from rougher runs with fewer k-points, on the structure to which parallel spins first relaxed. With the two compared states relaxed and with the full k-points, the best other state lies 4.2 meV per Fe higher. The best other state turns over less often than the simplest orders do, as with two layers up and two down, or unevenly, as with one spin in four. Against parallel spins, the lowest of the simplest lies at +17.5 meV per Fe with the full k-points. The list leaves out further states, from +2.0 up.", "Parallel spins gain 35 meV per Fe by a distortion that changes the crystal's symmetry, to which an opposed order led.", "A distortion to a lower symmetry shifts atoms by up to 0.06 Å, which is averaged out in the structure that is given.", "Another order, which lay 0.4 meV per Fe below parallel spins in the rougher runs, has no final run on this state's structure. So their lead may be smaller."]}}